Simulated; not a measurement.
{"film": "PtSi", "face": "PtSi(011)", "precursor": "Pt(PF3)4", "co_reactants": ["SiH4", "H2"], "about": "A calculated cycle of thermal atomic layer deposition (ALD), in growth on one face of the film itself, so it says nothing of nucleation on another material. Its values are calculated, and use a measurement only where they say so. The precursor and the process may never have been tried, and volatility wasn't calculated. * marks an adsorbed species, (g) a gas and (s) a solid. Formulas show which atoms are joined, and no multiple bonds.", "caveat": "In rev-vdW-DF2's tests of this slab with Cl, CO and an adatom, a finer k-mesh than the energies' moved an energy of adsorption by up to 0.02 eV (1.4%), and more held layers by 0.11 eV (9.7%), where the percentages are of those energies' mean size.", "series": ["Thermal ALD on PtSi(011) with SiH4 and then H2, in which the metal's precursor changes", "Thermal ALD on PtSi(011) from Pt(PF3)4, in which the co-reactant changes", "Thermal ALD from Pt(PF3)4 and SiH4 and then H2, in which the film or its face changes"], "conditions": "Pt(PF3)4 at 10 Pa for 2 s, then SiH4 at 100 Pa for 10 s, then H2 at 100 Pa for 10 s, each followed by 5 s in vacuum.", "method": {"slab": "The slab was cut from the crystal at rev-vdW-DF2's lattice (a = 5.657, b = 3.626, c = 5.967 Å), and is 8.2 Å thick, with its lowest 50% of atoms held and Si outermost. In rev-vdW-DF2 it had the lowest surface energy of 37 endings of 9 low-index faces that aren't polar, each in its smallest cell, at chemical potentials midway between those of the film's equilibria with its two neighbouring solids.", "dft": "Plane-wave PAW DFT in our DFT code. Each adsorbed fragment and each step was calculated alone on a slab about 11 to 14 Å wide. Learned potentials proposed poses and paths, and rev-vdW-DF2 gave the structures and the adsorbates' harmonic vibrations. r²SCAN+rVV10, optB88-vdW and RPBE are single points on those. optB88-vdW is close kin to rev-vdW-DF2, so their agreement shows little. RPBE has no dispersion, and can leave a molecule unbound on those structures, which acts as a false barrier to its landing, so its kinetics means little for bulky precursors.", "network": "The steps were listed by rule: the loss of each ligand, the scissions of small fragments, chosen transfers of H and of ligands, and the ways to volatile products. A step outside that list may be faster. A metal complex or silane that any of our cycles doses is taken only in the pose in which it lands, even where a step makes it on the face. Some have a form that is lower by 0.2 to about 2 eV, so such a step can be far too slow.", "rates": "Harmonic transition-state theory, on the adsorbates' own modes less a saddle's lowest, with those under 50 cm⁻¹ raised to that, and ideal gases with their full entropy. There's no tunnelling, and equivalent paths count once. Diffusion and a molecule's landing in its adsorbed state are assumed to have no barrier. An atom joins or leaves a solid, with no barrier, as a bare adatom. On a flat face a lone one usually lies well above the solid, so the last ligand may leave more easily at a real step or island. A metal atom can also do so with one of the face's O, as at a kink, and in a further run with one halogen. Either can give etching, which may or may not be real. Where DFT's layers of a compound film's own elements, or of Al or Zn, gather into islands, atoms also pass straight between those and the solids, which can speed etching as well as growth, though a step's values are a lone adatom's. Other atoms first have to leave theirs.", "simulation": "Our own mean-field rate equations, with 15 sites a nm² and nothing fitted to measurements, ran from the clean face for up to 100 cycles. Residues can go on building up for thousands, so even a growth that isn't marked as still changing may later fall, or stop. By-products never return, one with a metal, Si or B but no C or H leaves no faster than its vapour pressure in that functional allows (where it isn't also a reactant, and the calculated solids and 100 Pa of O2 can make it up; RPBE's is often many powers of ten above the others', and can give false etching), and the face keeps its structure. In a cycle, residues stay on top and block the face, and a solid that their chemical potentials favour is only noted. The precursor was also run by itself, on the steps that all its cycles on this face share, and once more with its metal's carbides, nitrides, oxides and phosphides free to grow and one atomic layer of the film within reach. Any carbon of its own can also become graphite, with no barrier, in a third such run, and in no other. In those three its own O, and its N except on a nitride, are crowded as its other fragments are. No other solid has a surface of its own, so the model can miss the growth of an oxide that ends a real window. The cycles ended sooner only where they repeated exactly, or were very slow to integrate. Any others are marked as still changing if their deposit varied by over 5% plus 0.005 atoms a nm² in the last 30, unless they swing. A swing's mean can depend on the time steps. The metal and each calculated compound of the film's two elements can grow, with no barrier to nucleation or to mixing, though a bare metal atom reaches a compound only through its pure solid, and one atomic layer of the earlier film can react in each cycle, or in the whole of a reactant's run by itself. Many windows rest on that depth. Pt2Si3 is left out, as it's unstable to PtSi and Si at 300 °C in all four functionals. Si or B that nothing takes up stays adsorbed, so its dose limits itself by assumption. Bare foreign adatoms that are under 1e-20 a site name no solid, unless the face also holds islands of them, or bare carbon chains.", "crowding": "A fragment's binding weakens as in DFT's layers of it, or of one with the same two or more atoms other than H, and steeply beyond the densest, which a small cell can make too sharp for a large ligand. Any other, and NH3, is raised by the layer's spreading pressure times its van der Waals footprint, and if it's volatile by at most its binding. Any attraction in DFT's layers is left out, unless single atoms gather into islands. A gas with a calculated vapour pressure counts as volatile above 1e-4 Pa, a sharp switch that can itself start or stop the growth. Only this cycle's own layers lend their curves, so another cycle on this face may crowd the same fragment differently. A molecule that may lie on top of the layer takes almost no room, so one that evaporates slowly can pile up past a layer. A metal complex's saddle is raised as its reactants are, and any other by the mean of its two sides. There are no hydrogen bonds between unlike species, so NH3 and H2O are hindered too much. In 5678 of our rev-vdW-DF2 calculations of a fragment or a saddle in a layer of another, made after this rule was chosen, the mean rise was 0.52 eV, and 0.80 eV by this rule, whose mean error was 0.50 eV (77% of the rises' mean size). 40% of those layers were of O, CO, Cl or F, and 75% on pure metals. A full layer can jam, since a step's products need their whole size in it, which can give a false lack of growth. Growth can be very sensitive to those sizes: making one residue 7% smaller cut one cycle's a hundredfold, and giving fragments that differ only in H their own sizes, in place of one, moved some onsets by over 200 K, in several functionals alike. The model also assumes that H crowds only H, that bare metal atoms crowd only each other, that a co-reactant's own O, N, halogen, Si, B, Al or Zn species crowd only each other (but for O beside a halide or oxide precursor), and that all the rest crowd each other. In DFT's layers those groups do crowd each other. The assumption stands in for a real layer's defects and for reactions on top of it, so the groups' amounts can add up to more than a real face holds. One further run has a single group."}, "checks_against_measurements": ["This model missed our pass mark against published processes (70% of each outcome right, and temperatures within 50 K, better than guessing their median and 75% in order). So did an earlier version, whose cases guided its changes. It ran at its own doses, on flat faces, and is fitted to no case, but wasn't built blind to any. Growth counted, self-limited or not, at any temperature that the paper tried, unless one foreign solid stayed favoured. The figures are rev-vdW-DF2's. Its new cases are too few for a pass. Of 6 processes that grew the metal, it grew it in 3, but all of those are just old cases with one more dose. In 6 that grew an oxide or a nitride, it grew no metal, but nothing else either. For 7 precursors, its temperatures of decomposition were a mean 219 K from the published ones (42% of the absolute temperature; +162 K with its sign), or 120 K (23%; +40 K) if their carbon can become graphite, against 85 K for guessing their median. Many of the published ones are only upper bounds, and one is disputed. On the old cases, which are no test of the changes, it grew the metal in 19 of the 24 that did (RPBE in 4, and rev-vdW-DF2 in 2 if every adsorbate crowds every other), and wrongly in 3 of the 11 that didn't. It was off by 78 K (16%; +58 K) in 18 lowest reported temperatures of growth, against 47 K for guessing, and by 267 K (50%; +255 K) in 8 of decomposition, or 126 K (24%; +37 K) with graphite, against 86 K. Temperatures outside 50 to 650 °C count as those ends, and without graphite 9 of the 15 precursors didn't decompose below 650 °C. Most of the processes that grew the metal burn the ligands of Ru, Rh or Ir, and none confirms the model's growth from a chloride, or of a silicide or an aluminide.", "Against the tabulated enthalpies of 26 whole reactions of 12 precursors (halides, carbonyls and RuO₄), for each molecule of precursor, the mean absolute error was 1.57 eV (47% of the mean size) in rev-vdW-DF2, 1.59 (47%) in r²SCAN+rVV10, 1.94 (57%) in optB88-vdW and 1.76 (52%) in RPBE. Every one was too far uphill in every method, so the methods' spread doesn't show this error. VASP repeated three of them in all but RPBE, and was a further 0.05 to 0.36 eV uphill (2% to 13% of the error). In rev-vdW-DF2, 93 differences between them of over 0.3 eV (5.1 on average) were 15% off, and 95% had the right sign. So rev-vdW-DF2 missed our pass mark (0.5 eV and 15%). For 3 that burn two precursors' ligands, the mean absolute error was 5.53 eV (8.9% of the mean size) in rev-vdW-DF2, 4.46 (7.1%) in r²SCAN+rVV10, 5.67 (9.1%) in optB88-vdW and 4.88 (7.8%) in RPBE. So rev-vdW-DF2 missed our pass mark (the same).", "Against 15 barriers of small molecules on Ru, Rh, Ir and NiAl, derived from measurements (three are those of functionals that match molecular beams, one of them RPBE), the mean absolute error was 0.41 eV (46% of the mean size) in rev-vdW-DF2, 0.50 (55%) in r²SCAN+rVV10, 0.35 (39%) in optB88-vdW and 0.16 (18%) in RPBE. On average rev-vdW-DF2 put the 7 from the gas 0.56 eV (77%) too low, the 5 splittings on the surface 0.29 eV (31%) too low and the 3 recombinations 0.28 eV (22%) too high. In rev-vdW-DF2, 29 differences between them of over 0.2 eV (0.87 on average) were 58% off, and 86% had the right sign. So rev-vdW-DF2 missed our pass mark (0.2 eV and 25%, with differences under 50% off and 85% right in sign). RPBE met it. Trends between faces are barely tested. No measured case had a halogen, a precursor or a large ligand, or was on Mo or a silicide.", "Against 9 binding energies of H, O and small molecules on Ru, Rh and Ir, derived from measurements, the mean absolute error was 0.33 eV (29% of the mean size) in rev-vdW-DF2, 0.49 (43%) in r²SCAN+rVV10, 0.33 (29%) in optB88-vdW and 0.29 (25%) in RPBE. In rev-vdW-DF2, all of them were too strong. RPBE's error is mostly that of NH₃ and two alkanes, which it binds too weakly or not at all. In rev-vdW-DF2, 7 differences between them of over 0.2 eV (0.61 on average) were 25% off, and 100% had the right sign. So rev-vdW-DF2 missed our pass mark (0.2 eV and 25%, with differences under 50% off and 85% right in sign). Trends between faces are barely tested. No measured case had a halogen, a precursor or a large ligand, or was on Mo or a compound."], "this_network": {"fragments": 32, "steps": {"with a saddle": 32, "with no saddle on their lowest proposed path": 1, "dropped, since a fragment of theirs falls apart by itself": 1}, "layers": 9}, "how_steps_are_given": "Each functional's list is the reaction energy and the barrier (electronic, in eV), and log10 of the rate constant per second at 200, 300 and 400 °C. All are for the bare face, and count from reactants that lie apart, so crowding changes them. A rate is the constant times each reactant's coverage, and a landing's is for one site at its dose's pressure. The bonds and the prefactor are rev-vdW-DF2's, and the prefactor goes with the electronic barrier at 300 °C. The lists of fastest steps rank only scissions, chosen transfers and desorption, and not additions or most other reverse steps, which may be faster.", "cycle": {"simulation": "rev-vdW-DF2's at 225 °C", "its last cycle's balance for each Pt atom, to two figures, without traces but with side reactions, which an endless supply of gas can make huge": "Pt(PF3)4(g) + SiH4(g) → 0.99 PtSi(s) + 4 PF3(g) + 2 H2(g)", "route": "One closed route along that cycle's net flows, for one unit of PtSi. Others run beside it, so its net reaction needn't be the balance. On balance this route takes up no H2.", "net": {"reaction": "Pt(PF3)4(g) + SiH4(g) → PtSi(s) + 4 PF3(g) + 2 H2(g)", "electronic energy, and free energy at 200, 300 and 400 °C with each gas at 1 bar, in eV": {"rev-vdW-DF2": [0.16, -2.91, -3.48, -4.05], "r²SCAN+rVV10": [0.96, -2.1, -2.68, -3.24], "optB88-vdW": [0.26, -2.81, -3.38, -3.94], "RPBE": [0.2, -2.86, -3.43, -4.0]}, "agreement": "The functionals agree on the sign at 300 °C, where they differ by up to 0.80 eV, or 25% of its mean size.", "by_other_methods": {"about": "Enthalpy at 298 K, partly from measurement. The gases and the solid's free atoms are in each method, in Gaussians, with rev-vdW-DF2's vibrations. The atoms condense by their elements' measured enthalpies of sublimation (CRC Handbook, 2000), and a compound forms from its elements in rev-vdW-DF2. It has no spin–orbit coupling, whose lowering of a heavy atom would put deposition further downhill. No rate or simulation uses it. Against the tabulated enthalpies of 12 reductions of gaseous halides and oxides by H₂, the mean absolute error was 0.46 eV (20% of the mean size) in ωB97M-V, 0.55 (23%) in ωB97M(2) and 0.35 (15%) in CCSD(T). So ωB97M-V missed our pass mark (0.5 eV and 15%). On the 26 reactions by which the slabs' methods were checked, the mean absolute error was 0.72 eV (21% of the mean size) in ωB97M-V, 0.85 (25%) in ωB97M(2) and 0.32 (9.4%) in CCSD(T). On the 3 that burn ligands, the mean absolute error was 1.68 eV (2.7% of the mean size) in ωB97M-V, 1.68 (2.7%) in ωB97M(2) and 0.32 (2.1%) in CCSD(T) (on the 1 that gave a value). No scored case had Rh or Ir.", "enthalpy_at_25_°C_eV": {"CCSD(T)": 0.1, "ωB97M-V": -0.06, "ωB97M(2)": 0.43}}}, "doses": [{"dose": "Pt(PF3)4", "sum": "Pt(PF3)4(g) → Pt(PF3)* + 3 PF3(g)", "steps": [{"step": "Pt(PF3)4(g) → Pt(PF3)4*", "rev-vdW-DF2": [-0.52, 0.0, 3.5, 3.4, 2.9], "r²SCAN+rVV10": [-0.66, 0.0, 3.5, 3.5, 3.5], "optB88-vdW": [-0.73, 0.0, 3.5, 3.5, 3.5], "RPBE": [0.27, 0.27, -4.2, -3.5, -2.9]}, {"step": "Pt(PF3)4* → Pt(PF3)3* + PF3*", "note": "Its top is the highest of several saddles.", "rev-vdW-DF2": [-0.8, 0.45, 7.6, 8.5, 9.0], "r²SCAN+rVV10": [-1.0, 0.34, 8.8, 9.4, 9.9], "optB88-vdW": [-0.74, 0.42, 7.9, 8.7, 9.3], "RPBE": [0.1, 1.14, 0.3, 2.4, 3.9], "bonds_at_the_saddle": "Pt–P 2.44 Å", "log10_prefactor": 12.4}, {"step": "Pt(PF3)3* → Pt(PF3)2* + PF3*", "rev-vdW-DF2": [-0.38, 0.36, 9.7, 10.4, 10.8], "r²SCAN+rVV10": [-0.52, 0.48, 8.4, 9.3, 9.9], "optB88-vdW": [-0.27, 0.34, 9.9, 10.5, 11.0], "RPBE": [-0.21, 0.34, 9.9, 10.5, 11.0], "bonds_at_the_saddle": "Pt–P 2.78 Å", "log10_prefactor": 13.5}, {"step": "Pt(PF3)2* → Pt(PF3)* + PF3*", "rev-vdW-DF2": [0.64, 0.89, 3.6, 5.3, 6.4], "r²SCAN+rVV10": [0.73, 1.08, 1.6, 3.6, 5.0], "optB88-vdW": [0.64, 0.85, 4.0, 5.6, 6.7], "RPBE": [0.62, 0.93, 3.2, 4.9, 6.1], "bonds_at_the_saddle": "Pt–P 3.22 Å", "log10_prefactor": 13.1}, {"step": "PF3* → PF3(g)", "times": "3", "rev-vdW-DF2": [0.45, 0.45, 12.8, 13.1, 13.1], "r²SCAN+rVV10": [0.71, 0.71, 9.9, 11.0, 11.8], "optB88-vdW": [0.45, 0.45, 12.7, 13.1, 13.1], "RPBE": [-0.21, 0.0, 13.0, 13.1, 13.1], "log10_prefactor": 17.0}]}, {"dose": "SiH4", "sum": "Pt(PF3)* + SiH4(g) → PtSi(s) + PF3(g) + 2 H2(g)", "steps": [{"step": "Pt(PF3)* → Pt* + PF3*", "rev-vdW-DF2": [1.43, 1.55, -2.6, 0.3, 2.3], "r²SCAN+rVV10": [1.61, 1.87, -6.1, -2.6, -0.2], "optB88-vdW": [1.4, 1.48, -2.0, 0.7, 2.6], "RPBE": [2.0, 2.0, -8.3, -4.5, -1.9], "bonds_at_the_saddle": "Pt–P 3.18 Å", "log10_prefactor": 13.8}, {"step": "PF3* → PF3(g)", "values": "as above"}, {"step": "SiH4(g) → SiH4*", "rev-vdW-DF2": [-0.22, 0.0, 5.2, 5.1, 5.1], "r²SCAN+rVV10": [-0.24, 0.0, 5.2, 5.1, 5.1], "optB88-vdW": [-0.28, 0.0, 5.2, 5.1, 5.1], "RPBE": [0.13, 0.13, 2.7, 3.2, 3.6]}, {"step": "SiH4* → SiH3* + H*", "rev-vdW-DF2": [-1.32, 0.4, 7.7, 8.3, 8.8], "r²SCAN+rVV10": [-1.63, 0.3, 8.7, 9.2, 9.5], "optB88-vdW": [-1.26, 0.49, 6.7, 7.6, 8.1], "RPBE": [-1.31, 0.53, 6.3, 7.2, 7.8], "bonds_at_the_saddle": "Si–H 1.69 Å", "log10_prefactor": 11.8}, {"step": "SiH3* → SiH2* + H*", "rev-vdW-DF2": [-0.28, 0.72, 4.3, 5.6, 6.5], "r²SCAN+rVV10": [-0.41, 0.74, 4.1, 5.4, 6.3], "optB88-vdW": [-0.21, 0.81, 3.4, 4.8, 5.8], "RPBE": [-0.11, 0.95, 1.8, 3.5, 4.7], "bonds_at_the_saddle": "Si–H 1.77 Å", "log10_prefactor": 11.9}, {"step": "SiH2* → SiH* + H*", "rev-vdW-DF2": [-0.39, 0.61, 7.3, 8.3, 9.0], "r²SCAN+rVV10": [-0.42, 0.65, 6.9, 8.0, 8.7], "optB88-vdW": [-0.35, 0.68, 6.6, 7.7, 8.5], "RPBE": [-0.4, 0.62, 7.3, 8.3, 9.0], "bonds_at_the_saddle": "Si–H 1.89 Å", "log10_prefactor": 13.7}, {"step": "SiH* → Si* + H*", "rev-vdW-DF2": [-0.32, 0.44, 9.1, 9.8, 10.3], "r²SCAN+rVV10": [-0.53, 0.49, 8.6, 9.4, 9.9], "optB88-vdW": [-0.29, 0.46, 8.8, 9.6, 10.1], "RPBE": [-0.44, 0.46, 8.8, 9.6, 10.1], "bonds_at_the_saddle": "Si–H 1.93 Å", "log10_prefactor": 13.6}, {"step": "2 H* → H2*", "times": "2", "rev-vdW-DF2": [1.23, 1.66, -3.5, -0.6, 1.4], "r²SCAN+rVV10": [1.59, 1.9, -6.1, -2.7, -0.3], "optB88-vdW": [1.2, 1.7, -4.0, -1.0, 1.1], "RPBE": [1.2, 1.7, -3.9, -0.9, 1.2], "bonds_at_the_saddle": "H–H 0.98 Å", "log10_prefactor": 14.0}, {"step": "H2* → H2(g)", "times": "2", "rev-vdW-DF2": [0.05, 0.05, 11.8, 11.7, 11.6], "r²SCAN+rVV10": [0.05, 0.05, 11.8, 11.8, 11.7], "optB88-vdW": [0.07, 0.07, 11.6, 11.5, 11.5], "RPBE": [-0.01, 0.0, 12.4, 12.3, 12.1], "log10_prefactor": 12.2}, {"step": "Pt* → Pt(s)", "reaction_energy_eV": {"rev-vdW-DF2": -0.51, "r²SCAN+rVV10": -0.51, "optB88-vdW": -0.49, "RPBE": -0.42}}, {"step": "Pt(s) + Si* → PtSi(s)", "reaction_energy_eV": {"rev-vdW-DF2": -1.54, "r²SCAN+rVV10": -1.6, "optB88-vdW": -1.52, "RPBE": -1.53}}]}]}, "competing_reactions": {"fastest_steps_of_each_reactant_and_ligand": {"Pt(PF3)4*": [{"step": "Pt(PF3)4* → Pt(PF3)4(g)", "rev-vdW-DF2": [0.52, 0.52, 12.4, 13.1, 13.1], "r²SCAN+rVV10": [0.66, 0.66, 10.9, 12.0, 12.6], "optB88-vdW": [0.73, 0.73, 10.1, 11.3, 12.1], "RPBE": [-0.27, 0.0, 13.0, 13.1, 13.1], "log10_prefactor": 17.6}, {"step": "Pt(PF3)4* → Pt(PF3)3* + PF3*", "values": "as above"}], "SiH4*": [{"step": "SiH4* → SiH4(g)", "rev-vdW-DF2": [0.22, 0.22, 11.7, 12.0, 12.1], "r²SCAN+rVV10": [0.24, 0.24, 11.6, 11.8, 11.9], "optB88-vdW": [0.28, 0.28, 11.1, 11.4, 11.6], "RPBE": [-0.13, 0.0, 13.0, 13.1, 13.1], "log10_prefactor": 13.9}, {"step": "SiH4* → SiH3* + H*", "values": "as above"}], "H2*": [{"step": "H2* → H2(g)", "values": "as above"}, {"step": "H2* → 2 H*", "rev-vdW-DF2": [-1.23, 0.43, 6.1, 6.7, 7.1], "r²SCAN+rVV10": [-1.59, 0.31, 7.4, 7.8, 8.0], "optB88-vdW": [-1.2, 0.5, 5.3, 6.1, 6.6], "RPBE": [-1.2, 0.5, 5.4, 6.1, 6.6], "bonds_at_the_saddle": "H–H 0.98 Å", "log10_prefactor": 10.5}], "PF3*": [{"step": "PF3* → PF3(g)", "values": "as above"}, {"step": "PF3* → PF2* + F*", "rev-vdW-DF2": [-1.29, 0.72, 6.5, 7.8, 8.7], "r²SCAN+rVV10": [-1.45, 0.92, 4.4, 6.0, 7.2], "optB88-vdW": [-1.25, 0.7, 6.8, 8.0, 8.9], "RPBE": [-1.57, 0.63, 7.5, 8.6, 9.4], "bonds_at_the_saddle": "F–P 1.85 Å", "log10_prefactor": 14.1}]}, "the_precursor_alone": {"about": "One dose and purge of the precursor on the clean face at 400 °C, in rev-vdW-DF2's simulation.", "gases_given_off_less_taken_up_per_nm2": {"PF3(g)": 8.0, "Pt(PF3)4(g)": -2.0}, "left_on_each_nm2": {}, "one_of_its_routes": "5 PtSi(s) + Pt(PF3)4(g) → Pt6Si5(s) + 4 PF3(g)", "steps": [{"step": "Pt(PF3)4(g) → Pt(PF3)4*", "values": "as above"}, {"step": "Pt(PF3)4* → Pt(PF3)3* + PF3*", "values": "as above"}, {"step": "Pt(PF3)3* → Pt(PF3)2* + PF3*", "values": "as above"}, {"step": "Pt(PF3)2* → Pt(PF3)* + PF3*", "values": "as above"}, {"step": "Pt(PF3)* → Pt* + PF3*", "values": "as above"}, {"step": "PF3* → PF3(g)", "times": "4", "values": "as above"}, {"step": "Pt* → Pt(s)", "values": "as above"}, {"step": "6 PtSi(s) → Pt6Si5(s) + Si*", "reaction_energy_eV": {"rev-vdW-DF2": 0.8, "r²SCAN+rVV10": 0.7, "optB88-vdW": 0.73, "RPBE": 0.7}}, {"step": "Pt(s) + Si* → PtSi(s)", "values": "as above"}]}, "by_thermodynamics": {"about": "Each reactant's most favourable overall reaction by itself or with the film, whatever its rate, among the calculated solids and this network's gases, by rev-vdW-DF2's free energy at 300 °C.", "Pt(PF3)4": {"reaction": "5 PtSi(s) + Pt(PF3)4(g) → 2 Pt2Si(s) + 2 PtP2(s) + 3 SiF4(g)", "electronic energy, and free energy at 200, 300 and 400 °C with each gas at 1 bar, in eV": {"rev-vdW-DF2": [-10.28, -11.28, -11.47, -11.65], "r²SCAN+rVV10": [-10.92, -11.92, -12.11, -12.29], "optB88-vdW": [-10.7, -11.71, -11.89, -12.07], "RPBE": [-9.52, -10.53, -10.71, -10.89]}, "agreement": "The functionals agree on the sign at 300 °C, where they differ by up to 1.40 eV, or 12% of its mean size."}, "SiH4": {"reaction": "SiH4(g) → Si(s) + 2 H2(g)", "electronic energy, and free energy at 200, 300 and 400 °C with each gas at 1 bar, in eV": {"rev-vdW-DF2": [-0.24, -0.74, -0.84, -0.94], "r²SCAN+rVV10": [-0.18, -0.69, -0.78, -0.88], "optB88-vdW": [-0.2, -0.7, -0.8, -0.9], "RPBE": [0.0, -0.51, -0.6, -0.7]}, "agreement": "The functionals agree on the sign at 300 °C, where they differ by up to 0.24 eV, or 32% of its mean size."}, "H2": "none"}, "decomposition_in_the_gas": {"method": "Single points in Gaussian bases in our DFT code, on PBE0-D3(BJ) structures, for the single steps that a search with the learned potential OrbMol-v2 found likeliest. Saddles have transition-state theory's rates, and bonds that break without one a ceiling, from rejoining at every collision. The rates are for 10 Pa of the vapour in 100 Pa of N2, and are forward ones alone, so less is lost where the products rejoin. Surfaces, chains and routes of several steps aren't counted, and can be far faster. Against 5 measured rates of silanes' and aluminium alkyls' eliminations at high pressure, the rates were off by a mean factor of 18.1 in ωB97M-V, 19.8 in PBE0-D3(BJ) and 86.0 in r²SCAN-D4. As free-energy barriers, in ωB97M-V, 8 differences between them of over 0.2 eV (0.68 on average) were 29% off, and 100% had the right sign. So ωB97M-V missed our pass mark (tenfold, with differences under 50% off and 85% right in sign). No transition metal's rate was checked, nor the slowing at low pressure. These rates aren't in the simulation.", "Pt(PF3)4": {"fastest_at_400_°C": "Pt(PF3)4 → Pt(PF3)3 + PF3", "log10 of a ceiling on the calculated channels' forward rate per second at 200, 300 and 400 °C": {"ωB97M-V": [6.3, 6.7, 6.8], "PBE0-D3(BJ)": [6.0, 6.6, 6.7], "r²SCAN-D4": [5.8, 6.5, 6.7], "ωB97M(2)": [6.0, 6.6, 6.7], "CCSD(T)": [6.3, 6.7, 6.8]}}, "SiH4": {"fastest_at_400_°C": "SiH4 → SiH2 + H2", "doubts": ["This molecule is one of the check's. At 837 °C and high pressure, ωB97M-V's rate for single molecules is 7.4 times too slow."], "log10 of the calculated channels' forward rate per second at 200, 300 and 400 °C": {"ωB97M-V": [-13.9, -9.4, -6.3], "PBE0-D3(BJ)": [-14.8, -10.2, -6.9], "r²SCAN-D4": [-15.2, -10.5, -7.2], "ωB97M(2)": [-14.9, -10.2, -7.0], "CCSD(T)": [-14.4, -9.8, -6.7]}}, "H2": {"fastest_at_400_°C": "H2 → 2 H", "log10 of a ceiling on the calculated channels' forward rate per second at 200, 300 and 400 °C": {"ωB97M-V": [-39.8, -31.6, -25.8], "PBE0-D3(BJ)": [-38.0, -30.1, -24.5], "r²SCAN-D4": [-39.4, -31.3, -25.6], "ωB97M(2)": [-39.8, -31.6, -25.8], "CCSD(T)": [-40.2, -31.9, -26.1]}}}}, "simulated_growth": {"about": "Simulated every 25 °C. Growth is the metal's atoms a nm² in the last cycle, and counts from 0.15. It's unlimited, as in chemical vapour deposition, if it's over 30 or if a dose of the precursor by itself still deposits over a quarter as much after 200 to 1,900 s of it, on the shared steps, which lack any traps or routes that this cycle's add. That deposit may then still be changing, by tenfold or more. What one reactant deposits otherwise is named at about that share, and etching is a net loss of the metal. Such rates assume an endless supply of gas. Self-limited growth needn't be saturated, since the cycle may clear the residues that stop a reactant by itself. A window is where growth is self-limited, the metal's share of the deposit is within 9 at.% of the film's, the precursor doesn't go on depositing with its residues, and no foreign solid is named. One is named only if it's favoured at the end of every dose (in unlimited growth, of the precursor's), among the elements and the incomplete set of compounds, nearly all binary, that were calculated. The face also has to hold over one atom a nm² of each of its foreign elements, even if only in whole ligands, so a solid may be favoured within a window too. Of several, the one that gains most for each of its atoms is named, though another may be more stable. Wherever growth passed those tests as self-limited, up to five cycles were also run with the precursor's dose 100 times as long, and likewise with that of any co-reactant with Al or Zn. The precursor's part of a deposit is its metal, and that co-reactant's is all the rest. Unless that part was then under 4.5 atoms a nm², or under 7.5 times the usual growth, whole runs followed with the dose 10 and 100 times as long, and one that swings gives its mean. A rise from one length to the next is steep if each usual dose's length adds over 0.15 atoms a nm², and over a quarter of the usual growth. Growth doesn't count as self-limited where that part passes 45 atoms a nm² (80 for the precursor on a metal, with a co-reactant of Si or B, or with one of Al or Zn where the precursor alone deposits under 0.15) with or after a steep rise, even if it then levels off. Where the hundredfold dose gave under 45, but over 13.5 and over 22.5 times the usual growth, a dose 1,000 times as long was run too, which counts only if its own rise is steep. All those runs start from the clean face, which a longer dose can poison sooner, so a rise can be missed. The amounts are given up to 400 °C, and not for the further runs. All four functionals put every checked deposition from a halide, a carbonyl or RuO4 too far uphill, by about half of its enthalpy's mean size, so a lack of growth, or etching, may be false even where they agree.", "doubt": "Any metal from the precursor by itself grows at this compound face's rates, though it would soon cover the face, so such growth may be false. Near or below the simulated amounts of Si*, DFT's layers rebuild the face or react, so their saturation is unsure, and a real face may go on reacting. Whether rev-vdW-DF2 has a window rests on which adsorbates are assumed to crowd each other.", "rev-vdW-DF2": {"°C": [100, 150, 200, 250, 300, 350, 400], "Pt in a cycle": [0, 0, 0.14, 0.81, 1.2, 1.8, 1.9], "Si in a cycle": [0, 0, 0.14, 0.81, 1.2, 1.8, 1.9], "Pt from the precursor alone": [0, 0, 0, 0.24, 0.89, 1.5, 1.6], "atoms a nm² in a cycle with longer doses of Pt(PF3)4": {"225 °C": {"times as long": [1, 10, 100], "Pt": [0.46, 1.3, 7.1], "Si": [0.46, 1.3, 7.1]}}, "at_200_°C_where_the_cycles_give_no_growth": {"left_on_each_nm2": {"Si*": 10, "H*": 5.0, "Pt(PF3)*": 1.4}, "most_limiting_step": "Pt(PF3)* → Pt* + PF3*, in the dose and purge of SiH4. Its barrier on the bare face is 1.55 eV. Made ten times faster both ways, it raises the growth a few cycles later from 0.14 to 0.56, the most of 12 tried that pile up no residue. Over the last 20 of 200 more cycles the mean growth is 0.56 with that haste, and 0.14 without. It makes a bare adatom, which real growth may not need."}}, "r²SCAN+rVV10": {"°C": [100, 150, 200, 250, 300, 350, 400], "Pt in a cycle": [0, 0, 0, 0.011, 0.36, 3.0, 5.0], "Si in a cycle": [0, 0, 0, 0.011, 0.36, 3.0, 5.0], "Pt from the precursor alone": [0, 0, 0, 0, 0.078, 1.1, 4.9], "still_changing_in_the_last_cycle": "475 to 500 °C", "at_275_°C_where_the_cycles_give_no_growth": {"left_on_each_nm2": {"Si*": 16, "H*": 5.0, "Pt(PF3)*": 4.5}, "most_limiting_step": "Pt(PF3)* → Pt* + PF3*, in the dose and purge of SiH4. Its barrier on the bare face is 1.87 eV. Made ten times faster both ways, it raises the growth a few cycles later from 0.075 to 0.61, the most of 14 tried that pile up no residue. Over the last 20 of 200 more cycles the mean growth is 0.61 with that haste, and 0.075 without. It makes a bare adatom, which real growth may not need."}}, "optB88-vdW": {"°C": [100, 150, 200, 250, 300, 350, 400], "Pt in a cycle": [0, 0.032, 1.6, 5.2, 21, 50, 74], "Si in a cycle": [0, 0.032, 1.6, 5.2, 21, 50, 74], "Pt from the precursor alone": [0, 0.0061, 0.058, 1.2, 5.9, 9.6, 0.043], "the same if its residues can form solids": [0, 0.0061, 0.058, 1.2, 5.9, 16, 0.033], "atoms a nm² in a cycle with longer doses of Pt(PF3)4": {"200 °C": {"times as long": [1, 10, 100], "Pt": [1.6, 2.8, 13], "Si": [1.6, 2.8, 6.8]}, "250 °C": {"times as long": [1, 10, 100], "Pt": [5.2, 26, 64], "Si": [5.2, 26, 37]}}, "at_150_°C_where_the_cycles_give_no_growth": {"left_on_each_nm2": {"Si*": 10, "H*": 5.1, "Pt(PF3)*": 4.5}, "most_limiting_step": "Pt(PF3)* → Pt* + PF3*, in the dose and purge of SiH4. Its barrier on the bare face is 1.48 eV. Made ten times faster both ways, it raises the growth a few cycles later from 0.032 to 0.31, the most of 12 tried that pile up no residue. Over the last 20 of 200 more cycles the mean growth is 0.31 with that haste, and 0.032 without. It makes a bare adatom, which real growth may not need."}}, "RPBE": {"°C": [100, 150, 200, 250, 300, 350, 400], "Pt in a cycle": [0, 0, 0, 0, 0, 0, 0], "Si in a cycle": [0, 0, 0, 0, 0, 0, 0], "Pt from the precursor alone": [0, 0, 0, 0, 0, 0, 0], "at_400_°C_where_the_cycles_give_no_growth": {"left_on_each_nm2": {"Si*": 11, "H*": 0.1}}}, "rev-vdW-DF2, if every adsorbate crowds every other": {"50 to 650 °C": "no growth of PtSi"}}, "one_simulated_cycle": {"about": "Cycle 100 of rev-vdW-DF2's simulation at 225 °C, on each nm². Only the largest amounts are given.", "doses": [{"dose": "Pt(PF3)4", "gases_given_off_less_taken_up": {"PF3(g)": 1.5, "Pt(PF3)4(g)": -0.46, "H2(g)": 0.038}, "left_after_its_purge": {"Si*": 10, "H*": 4.9, "Pt(PF3)*": 0.9}, "change_in_solids": {"PtSi(s)": 0.1}}, {"dose": "SiH4", "gases_given_off_less_taken_up": {"H2(g)": 0.88, "SiH4(g)": -0.46, "PF3(g)": 0.2}, "left_after_its_purge": {"Si*": 10, "H*": 5.0, "Pt(PF3)*": 0.7}, "change_in_solids": {"PtSi(s)": 0.23}}, {"dose": "H2", "gases_given_off_less_taken_up": {"PF3(g)": 0.15}, "left_after_its_purge": {"Si*": 10, "H*": 5.0, "Pt(PF3)*": 0.54}, "change_in_solids": {"PtSi(s)": 0.12}}]}}